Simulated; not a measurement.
{"material": "Zn0.67Mg0.33O with Ga on 8.33% of the cation sites and compensating vacancies on 4.17% of the cation sites, stress-free", "series": ["Zn0.67Mg0.33O with 4 X on cation sites and 2 cation vacancies, in a cell of 48 formula units, stress-free: the element X changes", "Zn0.67Mg0.33O with 2n Ga on cation sites and n cation vacancies, in a cell of 48 formula units, stress-free: the number n changes"], "method": "Plane-wave PAW DFT in our DFT code, with static nuclei, in a neutral periodic cell of 48 formula units, Zn26Mg16Ga4O48. Structures were searched with the learned potential PET-MAD, which also proposed the steps, and relaxed on r²SCAN+rVV10's forces at the k-point (¼, ¼, ¼). Values in r²SCAN, PBEsol and LDA are each relaxed again in that functional, on its own lattice, and HSE06's are single points on the r²SCAN+rVV10 structures. Energies, gaps and charges are taken on four k-points that include Γ, after a search for lower electronic states, which also tries spin in the main method, and in the others if the gap is narrow. A gap is between the last filled and the first empty level there, a defect's included. The smooth cutoff is centred at 570 eV, or 510 eV in HSE06. The cell's size and c/a are free, and it keeps its hexagonal or cubic shape. The cations are in one fixed quasi-random arrangement. Coordinations are Hoppe's effective ones, with their weighted bond lengths. PET-MAD tried each compensating vacancy or guest anion on each site in turn, separately in each stress-free phase. The layered structure is the wurtzite's own cell, relaxed with each column's mean buckling held at zero, so it needn't be a minimum. Rock salt and zinc blende have a quasi-random arrangement of their own. Two cells' levels are lined up by the mean electrostatic potential at their O atoms. There is no vibrational, surface or interface energy.", "known_errors": ["The checks against measurements give mean differences, for r²SCAN+rVV10 unless another method is named. Our marks were set beforehand. A value's is in brackets, and changes between compositions or stresses have to be within 50% of their size, with 80% going the right way.", "The lattice constant a, against AlScN and GaScN films: 0.8% off on 13 values (mark 1%); the changes are 31% off; 9 of 9 go the right way. This met our marks.", "The ratio c/a, against AlScN, AlBN, GaScN and ZnMgO films: 0.9% off on 20 values (mark 1.5%); the changes are 33% off; 12 of 12 go the right way. This met our marks.", "The HSE06 gap, against AlScN, AlBN, AlYN and ZnMgO films: 12% off on 13 values (mark 10%); the changes are 39% off; 7 of 8 go the right way. This missed our marks.", "The dopant's share past which rock salt is lower than wurtzite, against where it first appears in films: 33% off on 4 values (mark 25%). This missed our marks. It's 49% against 35 to 40% in AlScN, 37% against 58% in ZnMgO, and 19% against 30% in AlCrN.", "Other dopants weren't checked, nor the effects of vacancies or strain.", "VASP's r²SCAN+rVV10 differs by 1% on 7 energies (of 339 meV per formula unit on average).", "In undoped crystals, on 33 energies (of 350 meV per formula unit on average), the differences from the RPA are 3% for r²SCAN+rVV10, 5% for r²SCAN, 9% for PBEsol, 6% for LDA and 4% for HSE06.", "A doped cell's stress-free phases are searched twice, the second time harder. So a lower form may remain.", "Another quasi-random arrangement of the dopants changed 36 energies between phases by 5% on average, and 27 meV per formula unit at most."], "energy_over_the_wurtzite_phase_meV_per_formula_unit": {"layered hexagonal (held flat)": {"r²SCAN+rVV10": 4.5, "r²SCAN": 15.6, "PBEsol": 16.4, "LDA": 8.5, "HSE06": 28.0, "methods_agree_on_the_sign": "yes"}, "rock salt": {"r²SCAN+rVV10": -33.0, "r²SCAN": 13.8, "PBEsol": 18.4, "LDA": -8.1, "HSE06": 62.5, "methods_agree_on_the_sign": "no"}, "zinc blende": {"r²SCAN+rVV10": 36.2, "r²SCAN": 34.9, "PBEsol": 29.9, "LDA": 30.9, "HSE06": 37.3, "methods_agree_on_the_sign": "yes"}}, "lowest_of_these": {"r²SCAN+rVV10": "rock salt", "r²SCAN": "wurtzite", "PBEsol": "wurtzite", "LDA": "rock salt", "HSE06": "wurtzite"}, "changes": {"from": "ZnO with Mg on 33.3% of the cation sites, stress-free", "the layered hexagonal (held flat) phase's energy over the wurtzite phase's, in meV per formula unit": {"r²SCAN+rVV10": -37.7, "r²SCAN": -38.1, "PBEsol": -38.9, "LDA": -41.4, "HSE06": -39.4, "methods_agree_on_the_sign": "yes"}, "the rock salt phase's energy over the wurtzite phase's, in meV per formula unit": {"r²SCAN+rVV10": -48.5, "r²SCAN": -51.2, "PBEsol": -54.5, "LDA": -58.9, "HSE06": -54.1, "methods_agree_on_the_sign": "yes"}, "the zinc blende phase's energy over the wurtzite phase's, in meV per formula unit": {"r²SCAN+rVV10": 7.8, "r²SCAN": 6.1, "PBEsol": 5.3, "LDA": 7.1, "HSE06": 3.7, "methods_agree_on_the_sign": "yes"}, "the wurtzite phase's gap, in eV": {"r²SCAN+rVV10": -0.47, "r²SCAN": -0.52, "PBEsol": -0.5, "LDA": -0.48, "HSE06": -0.58, "methods_agree_on_the_sign": "yes"}, "the wurtzite phase's last filled and first empty levels, in eV": {"HSE06": [0.65, 0.07]}}, "phases": {"wurtzite": {"search": "PET-MAD relaxed 171 starts, of which 168 kept this phase, and r²SCAN+rVV10 refined 18.", "r²SCAN+rVV10": {"a_A": 3.244, "c_A": 5.089, "c_over_a": 1.569, "mean_u": 0.3952, "least_and_most_buckling_of_a_column_A": [-0.1, 0.66], "volume_per_cation_site_A3": 23.19, "by_element": {"Zn": {"coordination": 4.0, "bond_A": 1.967, "bader_charge_e": 1.28}, "Mg": {"coordination": 4.0, "bond_A": 1.961, "bader_charge_e": 1.74}, "Ga": {"coordination": 3.9, "bond_A": 1.864, "bader_charge_e": 1.92}, "O": {"coordination": 3.8, "bond_A": 1.953, "bader_charge_e": -1.43}}}, "r²SCAN": {"a_A": 3.251, "c_A": 5.115}, "PBEsol": {"a_A": 3.25, "c_A": 5.118}, "LDA": {"a_A": 3.212, "c_A": 5.051}, "gap_eV": {"r²SCAN+rVV10": 1.56, "r²SCAN": 1.55, "PBEsol": 0.98, "LDA": 1.11, "HSE06": 2.76}, "lowest_sites_found": [{"what": "cation vacancy", "bonded_sites": ["O", "O", "O", "O"], "nearest_dopant_A": 3.2, "nearest_vacancy_A": 3.2}, {"what": "cation vacancy", "bonded_sites": ["O", "O", "O", "O"], "nearest_dopant_A": 3.2, "nearest_vacancy_A": 3.2}]}, "layered hexagonal (held flat)": {"r²SCAN+rVV10": {"a_A": 3.425, "c_A": 4.331, "c_over_a": 1.265, "mean_u": 0.5, "least_and_most_buckling_of_a_column_A": [0.0, 0.0], "volume_per_cation_site_A3": 21.99, "by_element": {"Zn": {"coordination": 4.6, "bond_A": 2.031, "bader_charge_e": 1.3}, "Mg": {"coordination": 4.6, "bond_A": 2.017, "bader_charge_e": 1.74}, "Ga": {"coordination": 4.4, "bond_A": 1.914, "bader_charge_e": 1.94}, "O": {"coordination": 4.4, "bond_A": 2.013, "bader_charge_e": -1.45}}}, "r²SCAN": {"a_A": 3.433, "c_A": 4.344}, "PBEsol": {"a_A": 3.433, "c_A": 4.353}, "LDA": {"a_A": 3.394, "c_A": 4.295}, "gap_eV": {"r²SCAN+rVV10": 2.0, "r²SCAN": 2.04, "PBEsol": 1.45, "LDA": 1.57, "HSE06": 3.28}, "last_filled_and_first_empty_levels'_shifts_from_the_wurtzite_phase_eV": {"HSE06": [-0.43, 0.09]}}, "rock salt": {"search": "PET-MAD relaxed 171 starts, of which 171 kept this phase, and r²SCAN+rVV10 refined 18.", "r²SCAN+rVV10": {"a_A": 4.224, "volume_per_cation_site_A3": 18.84, "by_element": {"Zn": {"coordination": 5.9, "bond_A": 2.119, "bader_charge_e": 1.33}, "Mg": {"coordination": 5.9, "bond_A": 2.096, "bader_charge_e": 1.75}, "Ga": {"coordination": 5.8, "bond_A": 2.004, "bader_charge_e": 1.96}, "O": {"coordination": 5.6, "bond_A": 2.098, "bader_charge_e": -1.47}}}, "r²SCAN": {"a_A": 4.236}, "PBEsol": {"a_A": 4.238}, "LDA": {"a_A": 4.187}, "gap_eV": {"r²SCAN+rVV10": 2.36, "r²SCAN": 2.36, "PBEsol": 1.64, "LDA": 1.87, "HSE06": 3.56}, "last_filled_and_first_empty_levels'_shifts_from_the_wurtzite_phase_eV": {"HSE06": [-0.2, 0.6]}, "lowest_sites_found": [{"what": "cation vacancy", "bonded_sites": ["O", "O", "O", "O", "O", "O"], "nearest_dopant_A": 3.0, "nearest_vacancy_A": 7.3}, {"what": "cation vacancy", "bonded_sites": ["O", "O", "O", "O", "O", "O"], "nearest_dopant_A": 4.2, "nearest_vacancy_A": 7.3}]}, "zinc blende": {"search": "PET-MAD relaxed 171 starts, of which 171 kept this phase, and r²SCAN+rVV10 refined 10.", "r²SCAN+rVV10": {"a_A": 4.538, "volume_per_cation_site_A3": 23.37, "by_element": {"Zn": {"coordination": 3.9, "bond_A": 1.966, "bader_charge_e": 1.27}, "Mg": {"coordination": 4.0, "bond_A": 1.959, "bader_charge_e": 1.73}, "Ga": {"coordination": 3.9, "bond_A": 1.86, "bader_charge_e": 1.9}, "O": {"coordination": 3.8, "bond_A": 1.951, "bader_charge_e": -1.42}}}, "r²SCAN": {"a_A": 4.551}, "PBEsol": {"a_A": 4.552}, "LDA": {"a_A": 4.496}, "gap_eV": {"r²SCAN+rVV10": 1.6, "r²SCAN": 1.63, "PBEsol": 1.05, "LDA": 1.16, "HSE06": 2.79}, "last_filled_and_first_empty_levels'_shifts_from_the_wurtzite_phase_eV": {"HSE06": [-0.14, -0.11]}, "lowest_sites_found": [{"what": "cation vacancy", "bonded_sites": ["O", "O", "O", "O"], "nearest_dopant_A": 3.2, "nearest_vacancy_A": 5.6}, {"what": "cation vacancy", "bonded_sites": ["O", "O", "O", "O"], "nearest_dopant_A": 3.2, "nearest_vacancy_A": 5.6}]}}, "r²SCAN+rVV10_structure_of_the_wurtzite_phase": {"cell_A": [[9.732, 0.0, 0.0], [0.0, 11.238, 0.0], [0.0, 0.0, 10.179]], "fractional_positions": {"Zn": "0.9989 0.0010 0.9995; 0.1689 0.2483 0.0021; 0.0013 0.1650 0.2502; 0.0032 0.9940 0.5035; 0.1647 0.2547 0.4968; 0.9941 0.1738 0.7520; 0.1660 0.9177 0.2554; 0.9998 0.6644 0.7523; 0.1660 0.9165 0.7542; 0.3331 0.1701 0.2573; 0.5005 0.4171 0.2691; 0.5011 0.2510 0.5027; 0.3368 0.5001 0.0060; 0.4986 0.7511 0.0010; 0.5004 0.9165 0.2553; 0.5022 0.7439 0.5025; 0.5010 0.9160 0.7519; 0.8307 0.2522 0.0103; 0.6629 0.1649 0.2502; 0.6642 0.9930 0.5050; 0.8327 0.2325 0.4850; 0.6721 0.1743 0.7522; 0.8326 0.9153 0.2558; 0.8305 0.7447 0.5025; 0.6704 0.6634 0.7435; 0.8356 0.9197 0.7512", "Mg": "0.1628 0.4190 0.2630; 0.9974 0.4984 0.9963; 0.1647 0.7507 0.0008; 0.1642 0.7471 0.5042; 0.3333 0.0022 0.0028; 0.5004 0.2539 0.9992; 0.3330 0.9979 0.5035; 0.3340 0.1666 0.7497; 0.5115 0.4199 0.7357; 0.3339 0.6667 0.2545; 0.3325 0.4989 0.5013; 0.3329 0.6668 0.7544; 0.6682 0.0009 0.9985; 0.8302 0.4223 0.2735; 0.8347 0.7490 0.9964; 0.6640 0.6674 0.2551", "Ga": "0.1640 0.4175 0.7463; 0.9983 0.6668 0.2558; 0.8376 0.4290 0.6393; 0.6675 0.4979 0.0021", "O": "0.9992 0.9976 0.1937; 0.1653 0.2541 0.1940; 0.0070 0.1581 0.4441; 0.1739 0.4145 0.4491; 0.0022 0.0057 0.6987; 0.1672 0.2580 0.7004; 0.9974 0.1700 0.9463; 0.1690 0.4175 0.9343; 0.9982 0.5091 0.1966; 0.1593 0.7447 0.1957; 0.9991 0.6824 0.4321; 0.1701 0.9130 0.4474; 0.9986 0.4925 0.7158; 0.1665 0.7485 0.6976; 0.0010 0.6657 0.9473; 0.1677 0.9171 0.9483; 0.3323 0.0011 0.1961; 0.4987 0.2528 0.1919; 0.3322 0.1630 0.4507; 0.4950 0.4136 0.4559; 0.3327 0.9998 0.6970; 0.5002 0.2506 0.7010; 0.3353 0.1681 0.9428; 0.5081 0.4231 0.9398; 0.3311 0.4999 0.1972; 0.4979 0.7500 0.1939; 0.3303 0.6661 0.4473; 0.4965 0.9143 0.4482; 0.3261 0.4970 0.7005; 0.5008 0.7469 0.7007; 0.3310 0.6665 0.9466; 0.5000 0.9175 0.9464; 0.6675 0.9972 0.1916; 0.8329 0.2538 0.2072; 0.6600 0.1575 0.4435; 0.8389 0.4034 0.4622; 0.6679 0.0038 0.7002; 0.8349 0.2605 0.6863; 0.6670 0.1682 0.9472; 0.8260 0.4192 0.9697; 0.6637 0.5013 0.1890; 0.8399 0.7440 0.1913; 0.6668 0.6779 0.4403; 0.8340 0.9176 0.4478; 0.6866 0.4969 0.7141; 0.8366 0.7517 0.6993; 0.6667 0.6586 0.9506; 0.8328 0.9151 0.9456"}}, "run_times": ["one phase's search with PET-MAD, and its r²SCAN+rVV10 relaxations in our DFT code, 6 runs (94 atoms): 384 to 979 s each on 8 vCPUs (AMD EPYC 9755, Intel Xeon).", "one route's r²SCAN+rVV10 relaxations and elastic bands in our DFT code, with starts and steps from PET-MAD (94 atoms): 826 s on 8 vCPUs (AMD EPYC 9755).", "r²SCAN+rVV10 single points in our DFT code, with a search for lower electronic states and Bader charges (94 atoms): 651 s on 8 vCPUs (AMD EPYC 9755).", "the phases, bands and saddle relaxed again in r²SCAN, in our DFT code, with steps from PET-MAD (94 atoms): 559 s on 8 vCPUs (AMD EPYC 9755).", "r²SCAN single points in our DFT code, with a search for lower electronic states (94 atoms): 147 s on 8 vCPUs (AMD EPYC 9755).", "the phases, bands and saddle relaxed again in PBEsol, in our DFT code, with steps from PET-MAD (94 atoms): 400 s on 8 vCPUs (AMD EPYC 9755).", "PBEsol single points in our DFT code, with a search for lower electronic states (94 atoms): 108 s on 8 vCPUs (AMD EPYC 9755).", "the phases, bands and saddle relaxed again in LDA, in our DFT code, with steps from PET-MAD (94 atoms): 485 s on 8 vCPUs (AMD EPYC 9755).", "LDA single points in our DFT code, with a search for lower electronic states (94 atoms): 132 s on 8 vCPUs (AMD EPYC 9755).", "HSE06 single points in our DFT code, with a search for lower electronic states, 2 runs (94 atoms): 12 to 41 s each on one H100."]}